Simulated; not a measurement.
{"formula": "AgScP2O7", "space_group": "C2", "property": "orbital make-up of the electronic states", "method": {"name": "r²SCAN, with Löwdin's projections of the states", "program": "our DFT code", "known_error": "In our tests on 61 crystals, our DFT code and VASP agreed within 0.05 eV on a centre and 1 point on a share nine times in ten, but another choice of orbitals often changes a share by 10 to 60% of itself, and typically moves a centre by 0.1 eV, or by 0.3 for an early metal's d and 0.7 for a metal's p."}, "notes": ["Our DFT code projects the states on free atoms' orbitals, made orthogonal by Löwdin's method, and our own script averages over energy, so counts and shares are approximate.", "A shell's centre is the mean energy of the middle 80% of its filled states, over all its element's atoms, and its marks are the means around their 10% and 90% points. Its count includes its share of the bonds, so a formally empty shell has one too.", "Energies are from the valence-band top, and states are counted down to −12 eV. A shell may have gaps between its marks, so its centre is a mean and needn't be a level. Weight in a distant band can pull a mark far out, and the centre too.", "The shares of the highest filled and the lowest empty state are means over any states that are degenerate with them. Those within 0.3 eV can differ, since a flatter band nearby can outweigh that state.", "The rest of the states lies in shells that aren't named, such as most elements' outer s, or in no orbital, as between the atoms. At the lowest empty state it is so large that the named shells are a poor description. Most metals' empty p shells aren't projected on, so their neighbours' counts and shares take in part of that weight.", "The d shell of Sc is wide enough to take in part of the neighbours' states, so its weight in the filled states can be too high.", "The remaining notes are on the crystal's structure and ground state.", "r²SCAN puts Cu's and Ag's filled d levels too high, so such a compound's gap is typically 0.8 to 1.5 eV too narrow, and can close."], "caution": "Some of these results are doubtful; see the notes after them.", "values": {"filled_shells": {"Ag 4d": {"electrons_per_atom": 9.9, "centre_eV": -1.43, "lower_mark_eV": -3.4, "upper_mark_eV": -0.4}, "Sc 3d": {"electrons_per_atom": 1.1, "centre_eV": -5.03, "lower_mark_eV": -8.0, "upper_mark_eV": -2.4}, "P 3p": {"electrons_per_atom": 1.1, "centre_eV": -6.78, "lower_mark_eV": -10.1, "upper_mark_eV": -3.8}, "O 2p": {"electrons_per_atom": 5.0, "centre_eV": -4.44, "lower_mark_eV": -7.9, "upper_mark_eV": -2.0}}, "shares_within_0.3_eV_of_the_valence_band_top_percent": {"Ag 4d": 68, "O 2p": 28, "Sc 3d": 1, "P 3p": 1, "the rest": 3}, "shares_within_0.3_eV_of_the_conduction_band_bottom_percent": {"Sc 3d": 86, "O 2p": 6, "P 3p": 3, "the rest": 5}, "shares_of_the_highest_filled_state_percent": {"Ag 4d": 66, "O 2p": 31, "Sc 3d": 1, "the rest": 2}, "shares_of_the_lowest_empty_state_percent": {"Sc 3d": 6, "O 2p": 4, "Ag 4d": 1, "the rest": 89}}, "structure": {"cell": {"a": 6.813, "b": 8.518, "c": 4.669, "beta": 100.95}, "sites": [["Ag", "2a", 0, 0, 0], ["Sc", "2a", 0, 0.6177, 0], ["P", "4c", 0.2007, 0.2852, 0.417], ["O", "2b", 0, 0.212, 0.5], ["O", "4c", 0.1481, 0.7913, 0.2994], ["O", "4c", 0.1498, 0.443, 0.2728], ["O", "4c", 0.2385, 0.6635, 0.7899]], "relaxed_in": "r²SCAN", "starting_structure": "a calculated one from the Open Quantum Materials Database"}, "ground_state": {"method": "r²SCAN", "program": "our DFT code", "energy_above_hull_meV_per_atom": 15, "magnetic_order": "none"}, "notes_on_the_results": {"notes": ["What a shell has below the lowest energy that is counted, as in the 2s bands of N, O and F, is left out, so its count can be short. That limit may run through a band here, so the marks and centres of P 3p may depend on it.", "The remaining notes are on the crystal's structure and ground state.", "The crystal lies 15 meV per atom above another structure of this formula, one built by analogy with a form of AgInP₂O₇, in space group P2_1/c."]}, "run_times": {"this_property": ["Our DFT code, r²SCAN single point with density of states (11 atoms, 150 k-points, 1,452-point k-mesh for the density of states): 31 s on 16 vCPUs (AMD EPYC)."]}}